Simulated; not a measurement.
{"formula": "GeSb4S7", "space_group": "P-3m1", "property": "large polarons", "method": {"name": "r²SCAN+rVV10, by Fröhlich's model and Feynman's solution of it, from the band masses, the Born charges and the vibrations at Γ, with the response to a field in r²SCAN", "program": "dft", "known_error": "In our tests on six simple semiconductors and halides, the electrons' coupling lay within 20% of the value that follows from measurements in five (listed by Devreese, arXiv:cond-mat/0004497) and was half of it in CuCl (whose measured phonon we took from memory), and holes, edges of d or f bands and compounds of Pb, Bi or Po weren't tested."}, "notes": ["The values leave out spin–orbit coupling.", "The remaining notes are on the crystal's structure and ground state.", "Without spin–orbit coupling, a narrow gap in r²SCAN+rVV10 of a compound of Sb, Te, Hg or Tl can be too wide as well as too narrow."], "caution": "Some of these results are doubtful; see the notes after them.", "structure": {"cell": {"a": 3.877, "c": 21.718}, "sites": [["Ge", "1a", 0, 0, 0], ["Sb", "2d", "1/3", "2/3", 0.1544], ["Sb", "2d", "1/3", "2/3", 0.4164], ["S", "1b", 0, 0, 0.5], ["S", "2c", 0, 0, 0.22], ["S", "2d", "1/3", "2/3", 0.6496], ["S", "2d", "1/3", "2/3", 0.9299]], "relaxed_in": "r²SCAN+rVV10", "starting_structure": "a calculated one from the Open Quantum Materials Database"}, "values": {"electron_frohlich_coupling": null, "electron_polaron_binding_meV": null, "electron_polaron_mass_m_e": null, "hole_frohlich_coupling": null, "hole_polaron_binding_meV": null, "hole_polaron_mass_m_e": null, "mean_longitudinal_polar_phonon_meV": null}, "ground_state": {"method": "r²SCAN+rVV10", "program": "dft", "energy_above_hull_meV_per_atom": 87, "magnetic_order": "none"}, "notes_on_the_results": {"notes": ["A vibration at Γ is imaginary, at 43i cm⁻¹, so the crystal would distort. That vibration's kinetic energy is 46% S, 43% Ge and 11% Sb. The model can't be solved with that vibration. ε∞, which doesn't depend on the vibrations, is 17.24.", "The remaining notes are on the crystal's structure and ground state.", "Another structure of this formula, one built by analogy with a form of SnSb₄S₇, in space group P2_1/m, whose strongest bonds, judged by their lengths, form chains, lies 62 meV per atom below the crystal."]}, "run_times": {"this_property": ["r²SCAN+rVV10 finite-difference Γ-point phonons with their ground state (12 atoms, 200 k-points): 7 s on one H100 GPU.", "r²SCAN DFPT permittivity and Born charges with their ground state (12 atoms, 200 k-points, 338-point k-mesh for the density and further k-points of its own for the field's response): 72 s on 16 vCPUs (AMD EPYC).", "r²SCAN+rVV10 single point with band energies (12 atoms, 144 k-points, bands at 56 k-points): 10 s on 16 vCPUs (AMD EPYC).", "r²SCAN+rVV10 single point with band energies, 3 runs (12 atoms, 144 k-points, bands at 11 k-points): 12 to 14 s each on 4 vCPUs (AMD EPYC), summing to 39 s.", "Together these used 24 vCPU-minutes and 7 s of an H100."]}}